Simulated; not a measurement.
{"formula": "Ca2TiO4", "space_group": "Fddd", "property": "electronic permittivity and Born charges", "method": {"name": "HSE06 perturbation theory, with the ions held, on the structure from r²SCAN", "program": "dft", "known_error": "In our tests of HSE06 on 19 crystals without moments, the electronic permittivity was typically 2% from the measured one, and at worst 35% too low."}, "notes": ["The indices and the reflectance, at normal incidence, hold well below the gap and above the vibrations, and the polarisability is by Clausius and Mossotti's relation. A single permittivity is a mean over directions, and the single index and the reflectance follow from the mean electronic permittivity. The principal indices are listed lowest first, and the birefringence is their spread.", "Tensors have x along a and y in the plane of a and b, and a Born tensor is that of the atom at its site's listed position, with a row for each direction of the field.", "The structure's stability wasn't tested in HSE06.", "The remaining notes are on the crystal's structure and ground state.", "In a wide-gap oxide of Ti, V, Nb, Ta, Mo or W, the gap in r²SCAN is typically 0 to 15% below the measured edge of absorption, by our tests."], "caution": "The crystal's structure or ground state is in some doubt; see the notes after the results.", "values": {"electronic_permittivity": 3.23, "refractive_index": 1.8, "principal_refractive_indices": [1.778, 1.781, 1.832], "birefringence": 0.054, "reflectance_below_the_gap": 0.081, "electronic_polarisability_Å3_per_formula_unit": 10.2, "electronic_permittivity_tensor": [[3.17, 0, 0], [0, 3.36, 0], [0, 0, 3.16]], "born_charges_e": [{"site": "Ca", "mean": 2.44, "tensor": [[2.42, 0, -0.14], [0, 2.31, 0], [-0.15, 0, 2.6]]}, {"site": "Ti", "mean": 3.35, "tensor": [[3.07, 0, 0], [0, 4.14, 0], [0, 0, 2.85]]}, {"site": "O", "mean": -2.06, "tensor": [[-1.98, 0.62, -0.5], [0.7, -2.19, 0.35], [-0.51, 0.27, -2.01]]}]}, "structure": {"origin_choice": 2, "cell": {"a": 6.374, "b": 10.242, "c": 12.304}, "sites": [["Ca", "16f", 0.125, 0.4365, 0.125], ["Ti", "8a", 0.125, 0.125, 0.125], ["O", "32h", 0.0361, 0.2596, 0.4498]], "relaxed_in": "r²SCAN", "starting_structure": "a calculated one from the Alexandria database"}, "ground_state": {"method": "r²SCAN", "program": "dft", "energy_above_hull_meV_per_atom": 47, "magnetic_order": "none"}, "notes_on_the_results": {"notes": ["The remaining notes are on the crystal's structure and ground state.", "The crystal lies 47 meV per atom above another structure of this formula, one built by analogy with a form of Ca₂GeO₄, in space group Pnma."]}, "run_times": {"this_property": ["HSE06 single point (14 atoms, 16 k-points): 9 s on 16 vCPUs (Intel Xeon).", "HSE06 DFPT permittivity and Born charges with their ground state (14 atoms, 16 k-points, further k-points of its own for the field's response): 30 s on 16 vCPUs (AMD EPYC).", "Together these used 10 vCPU-minutes."]}}